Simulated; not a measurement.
{"formula": "KAgZrTeSe2", "space_group": "P2_1/m", "property": "plasma frequency and Fermi velocity", "method": {"name": "r²SCAN+rVV10", "program": "The DFT code and BoltzTraP2 26.3.1", "known_error": "In our tests on 28 metals, its plasma frequencies missed the measured ones by 13% in the median and were mostly too high, most of all in the magnets Fe and FeSn, at 1.7 and 2.6 times the measured."}, "notes": ["BoltzTraP2 interpolated the bands from 475 irreducible k-points. The sums over the Fermi surface are at 300 K, without spin–orbit coupling. The plasma frequency is Drude's, unscreened. All electrons are taken to have one mean free path λ, which isn't calculated. Correlations that make electrons heavier are left out.", "The remaining notes are on the crystal's structure and ground state.", "r²SCAN+rVV10 puts Cu's and Ag's filled d levels too high, so such a compound's gap is typically 0.6 to 1.1 eV too narrow, and can close."], "caution": "Some of these results are doubtful; see the notes after them.", "values": {"plasma_frequency_eV": 0.21, "rms_fermi_velocity_1e5_m_per_s": 1.59, "resistivity_times_mean_free_path_1e-16_ohm_m2": null, "lowest_plasma_frequency_eV": 0.1, "highest_plasma_frequency_eV": 0.31, "resistivity_times_mean_free_path_along_best_axis_1e-16_ohm_m2": 965, "resistivity_times_mean_free_path_along_worst_axis_1e-16_ohm_m2": null}, "structure": {"cell": {"a": 8.471, "b": 4.028, "c": 9.95, "beta": 108.35}, "sites": [["K", "2e", 0.2164, 0.25, 0.2422], ["Ag", "2e", 0.0762, 0.25, 0.6003], ["Zr", "2e", 0.6818, 0.25, 0.1569], ["Te", "2e", 0.7183, 0.25, 0.4525], ["Se", "2e", 0.114, 0.25, 0.8719], ["Se", "2e", 0.5468, 0.25, 0.8668]], "relaxed_in": "r²SCAN+rVV10", "starting_structure": "a calculated one from the Open Quantum Materials Database"}, "ground_state": {"method": "r²SCAN+rVV10", "program": "dft", "energy_above_hull_meV_per_atom": 0, "magnetic_order": "none"}, "notes_on_the_results": {"notes": ["The plasma frequency is 0.31 eV along b, 0.16 at 20° from the normal to the bc plane and 0.10 at 12° from [10−1], with a root mean square of 0.21. On their own k-mesh, these sums have 0.018 states per eV and atom at the Fermi level.", "The resistivity times λ is 965 × 10⁻¹⁶ Ω m² along b, 2800 at 18° from the normal to the bc plane and 6100 at 18° from c, with a harmonic mean of 1900. A product of over 999 isn't given as a value, since it is only rough, and the k-mesh's noise can make it far too low.", "A plasma frequency under 0.2 eV may be mostly the k-mesh's noise.", "In this method it has few carriers, whose number rests on a slight overlap of the bands, so these figures are only rough."]}, "run_times": {"this_property": ["r²SCAN+rVV10 single point with band energies, 5 runs (12 atoms, 144 k-points): from 22 s (bands at 72 k-points) to 53 s (bands at 475 k-points) on 16 vCPUs (Intel Xeon), summing to 2.8 min.", "BoltzTraP2, band interpolation and Boltzmann transport, 3 runs (12 atoms, 3 bands): from 3 s (72 irreducible k-points) to 3 s (475 irreducible k-points) on 4 vCPUs (AMD EPYC), summing to 9 s.", "Together these used 45 vCPU-minutes."]}}